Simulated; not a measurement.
{"formula": "Ba2Mg6PdZn", "space_group": "Fm-3m", "property": "electric field gradients and quadrupole couplings", "method": {"name": "r²SCAN", "program": "dft", "known_error": "In our tests on 74 crystals, none a known magnet or with a U, 83 quadrupole couplings lay typically 10% from the measured ones, but small ones can be far off, and in four salts with nearly degenerate d orbitals Fe's Mössbauer splittings were mostly 1.6 to 3 times too large."}, "notes": ["The gradients are for atoms at rest. Vzz is the tensor's principal value of largest size. A coupling is the size of eQVzz/h, for the isotope's tabulated quadrupole moment Q (Stone, IAEA, INDC(NDS)-0833, 2021).", "The gradients are those of the magnetic state, whose order, uneven filling of the orbitals or slight distortion can give a site a gradient or an asymmetry that the structure's symmetry forbids. Where it makes a site's atoms differ, the largest is given. An NQR line leaves out the hyperfine field of that order, which would split it.", "The remaining notes are on the crystal's structure and ground state.", "r²SCAN can give a metal moments that are too large, or that the real one lacks, and can choose the wrong order."], "values": {"sites": {"Ba": {"Vzz_1e21_V_per_m2": 0.0}, "Mg": {"Vzz_1e21_V_per_m2": -2.86, "asymmetry": 0.0, "Vzz_axis": "along ⟨100⟩ (along its bonds to Pd and Zn)", "isotope": "25Mg", "quadrupole_coupling_size_MHz": 13.7, "highest_NQR_line_MHz": 4.12}, "Pd": {"Vzz_1e21_V_per_m2": 0.0}, "Zn": {"Vzz_1e21_V_per_m2": 0.0}}}, "structure": {"cell": {"a": 10.415}, "sites": [["Ba", "8c", 0.25, 0.25, 0.25], ["Mg", "24e", 0.2447, 0, 0], ["Pd", "4a", 0, 0, 0], ["Zn", "4b", 0.5, 0.5, 0.5]], "relaxed_in": "r²SCAN", "starting_structure": "a calculated one from the Alexandria database"}, "ground_state": {"method": "r²SCAN", "program": "dft", "energy_above_hull_meV_per_atom": 55, "magnetic_order": "ferromagnetic"}, "notes_on_the_results": {"notes": ["Among the atoms of Mg, Vzz lies along 3 different directions."]}, "run_times": {"this_property": ["r²SCAN single point with electric field gradients, 2 runs (10 atoms, spin-polarised): 22 s (9×9×9 k-mesh) and 25 s (11×11×11 k-mesh) on 16 vCPUs (AMD EPYC)."]}}